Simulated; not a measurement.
{"stack_from_the_bottom_up": "Al-terminated CuAl2(110) | 4 atomic planes of W2N(001) | Al-terminated CuAl2(110)", "subject": "The electrical resistance and the adhesion of a thin crystalline layer between two conductors, as at the floor of a via in a chip's wiring.", "series": ["Conductors on both sides of 4 atomic planes of W2N(001) (what changes is the conductor, and with it the match of the lattices)", "Liners between two crystals of Al-terminated CuAl2(110) (what changes is the liner, which is one sheet, a film of about 1 nm, or a few such films)"], "method": {"structure": "Plane-wave PAW r²SCAN in our DFT code, at 0 K, with a smooth cutoff centred on 510 eV and no spin–orbit coupling. The slab has 259 atoms and 105 Å², with vacuum beyond it and a dipole correction. Its crystals share one plane lattice, at which each bulk was relaxed along the normal. Each lead's outer planes keep that bulk's spacing, and the upper ones move as one block. The rest was relaxed with 8 k-points in the plane and 0.2 eV of Gaussian smearing, without spin.", "search": "The learned potentials PET-MAD-XS and PET-MAD proposed forms, in 2,205 relaxations and short anneals. Those varied each crystal's translation and twin, and the number of each lead's atoms at its face (by whole formula units), which come from or go to its bulk. The first, independent searches ended 0.35 and 0.52 J/m² over PET-MAD's lowest, and others went on from their forms, so a lower one may well exist. r²SCAN relaxed 6 forms, and a further search followed. It held a compound lead's face at a fixed, higher count of atoms, in 7 separate runs on the same potentials, with 720 relaxations and anneals in all. Added atoms could reach further out by their own volume, but forms whose first layers mixed were set aside. Searches like the first, with that room, went on from its lowest forms for 360 more. r²SCAN relaxed 23 new forms, and the lowest of all that kept both leads' crystals whole is given. The faces, their terminations and orientation, and the repeat were chosen, and not searched. The interfaces were kept sharp, so mixing and reaction weren't tried.", "resistance": "Landauer transmission at zero bias between two semi-infinite perfect crystals, from plane-wave PAW DFT in our DFT code, in r²SCAN, PBEsol and LAK (the meta-GGA of Lebeda, Aschebrock and Kümmel), all on one structure. The junction's potential comes from a slab of 409 atoms, with about 15 Å or more of each crystal, k-points that span 38 Å or more, a Gaussian smearing of 0.1 eV and no search for lower electronic states. Each crystal's potential comes from a bulk run of its own. The plane waves fade out smoothly around 510 eV in r²SCAN, 480 eV in PBEsol and 570 eV in LAK. The conductance per area, G, is averaged over the electrons' energies at 300 K, with the atoms at rest, and is summed over 50 inequivalent k-points in r²SCAN, on a fixed mesh of 12×8. With G₁ and G₂ the perfect crystals' ballistic conductances, the specific resistance is 1/G − (1/G₁ + 1/G₂)/2, a formula that takes the arriving electrons' directions to be randomised. 1 fΩ m² is 10⁻¹⁵ Ω m².", "adhesion": "The work of adhesion parts two materials. A bare lead is left with a perfect, pure face, for which any atoms come from or go to its bulk, and a film stays on its other side. Each half keeps the stack's plane lattice, and was shaken and relaxed by r²SCAN, with no search for reconstructions. The energies are single points with 18 k-points and 0.15 eV of smearing, extrapolated to none, each with a search for lower electronic states, which tries other magnetic orders in r²SCAN only. PBEsol and RPBE use r²SCAN's structures, scaled evenly to their own mean volume of the two leads."}, "checks_and_errors": {"resistance": "This method missed its lab check. On sharp joins of 27 pairs of elemental metals, the main method differed from the resistances measured in cold, mostly sputtered multilayers by a factor of 1.8 on average, with 16 too high, and several off by over threefold. A magnet counted by a quarter of the sum of its two spins' resistances. Without the 4 pairs that mix most in those samples the mean factor was 1.6. Where two pairs' measurements differ by over 75%, it ordered them rightly 83% of the time. Through a layer of h-BN it was many orders of magnitude under the one measurement, whose transferred sheet may not have been in clean contact. We found no usable measurement for a conducting liner, a residue or a compound's join. As a second code, SIESTA with TBtrans repeated 88 of our smaller junctions in PBEsol, on the same structures and by the same formula. Of those, 53 had a liner or residue, and 81 were drawn at random. It gave no result on 2 more. It hadn't finished 2 more. Our DFT code's whole resistance differed from SIESTA's by a median 1.9%, and by at most 17%.", "adhesion": "Works of adhesion missed our lab check, on 12 similar pairs, nearly all with Cu. Clean cells at 0 K differed from the measurements, most of which were made hot, by 99% of their size on average (10 too high).", "our_tests_of_these_stacks": "In 12 stacks, longer leads with refined k-points moved the resistance by under 4%, but by 9% through graphene. In eight, denser k-points moved the work by under 1%. Relaxing 4 Å more of each lead moved the work by up to 3%, and the resistance by up to 4% in six joins and by 5, 9 and 21% through three crystalline films. In 11 such stacks drawn at random, a search of twice the effort from another seed found a form over 0.01 J/m² lower once, by 0.08 J/m². The match matters more: Mo(001) | TiN(001) | Mo(001) had about three times the resistance and twice the adhesion with Mo[100] along TiN[110], atom for atom, as with their cube axes aligned, at 8:9 cells. ", "limits": "The film has no vacancies or grain boundaries, and its atoms are at rest, so it lacks a real film's own resistivity, and its resistance needn't rise with its thickness. A real liner is often amorphous, off its formula or oxidised. A small repeat has no widely spaced misfit dislocations, and fixes the crystals' orientation and strain."}, "layers_in_r²SCAN": {"lower CuAl2": {"crystal": "θ phase", "surface_cells": 5, "principal_strains_in_the_plane_percent": [1.9, 0.8], "strain_along_the_normal_percent": -1.2}, "W2N": {"crystal": "fcc metal with ordered N in half of its octahedral holes", "surface_cells": 6, "principal_strains_in_the_plane_percent": [-1.5, -3.7], "height_from_its_lowest_atom_to_its_highest_A": 6.72, "mean_and_largest_distance_of_an_atom_from_its_crystal's_site_A": [0.15, 0.48], "least_angle_between_its_closest_rows_of_metal_atoms_and_those_of_the_crystal_below_deg": 16}, "upper CuAl2": {"crystal": "θ phase", "surface_cells": 5, "principal_strains_in_the_plane_percent": [1.9, 0.8], "strain_along_the_normal_percent": -1.2, "least_angle_between_its_closest_rows_of_metal_atoms_and_those_of_the_crystal_below_deg": 16}, "atoms_added_to_the_lower_and_the_upper_lead's_perfect_face": [15, 12]}, "resistance": {"by_method": {"r²SCAN": {"specific_resistance_fOhm_m2": 3.64, "conductance_per_fOhm_m2": 0.21, "perfect_crystal's_ballistic_conductance_per_fOhm_m2": 0.892, "percent_of_channels_reflected": 76.5, "change_in_the_resistance_on_every_other_k_point_percent": 0.7}, "PBEsol": {"specific_resistance_fOhm_m2": 3.32, "conductance_per_fOhm_m2": 0.2274, "perfect_crystal's_ballistic_conductance_per_fOhm_m2": 0.925, "percent_of_channels_reflected": 75.4, "change_in_the_resistance_on_every_other_k_point_percent": 0.9}, "LAK": {"specific_resistance_fOhm_m2": 3.84, "conductance_per_fOhm_m2": 0.2009, "perfect_crystal's_ballistic_conductance_per_fOhm_m2": 0.875, "percent_of_channels_reflected": 77.0, "change_in_the_resistance_on_every_other_k_point_percent": 1.4}}, "range_across_methods_as_percent_of_their_mean": 14.4, "what_it_adds_to_a_via_of_10_by_10_nm_in_r²SCAN_ohm": 36.4}, "adhesion": {"lower CuAl2 | W2N": {"work_of_adhesion_J_m2": {"r²SCAN": 2.45, "PBEsol": 2.54, "RPBE": 1.85}, "work_functions_of_the_parted_faces_in_r²SCAN_eV": {"lower half": 4.39, "upper half": 3.77}}, "W2N | upper CuAl2": {"work_of_adhesion_J_m2": {"r²SCAN": 2.41, "PBEsol": 2.55, "RPBE": 1.88}, "work_functions_of_the_parted_faces_in_r²SCAN_eV": {"lower half": 3.79, "upper half": 4.39}}}, "with_copper_for_comparison": {"Cu(111) | 4 atomic planes of W2N(001) | Cu(111)": {"specific_resistance_fOhm_m2": {"r²SCAN": 2.09, "PBEsol": 2.03, "LAK": 2.14}, "work_of_adhesion_J_m2": {"r²SCAN": 2.72, "PBEsol": 2.92, "RPBE": 2.08}}}, "bonds_and_charges_in_r²SCAN": {"lower CuAl2 | W2N": {"spacing_of_the_two_first_layers_A": 1.99, "their_ranges_of_heights_A": [0.3, 0.54], "pairs_of_the_two_materials": {"Al-N": {"shortest_A": 2.08, "within_2.3_A": {"per_nm2": 4.8, "mean_A": 2.22}}, "Al-W": {"shortest_A": 2.6, "within_3.19_A": {"per_nm2": 42.1, "mean_A": 2.81}}, "Cu-N": {"shortest_A": 2.4, "within_2.44_A": {"per_nm2": 1.0, "mean_A": 2.4}}, "Cu-W": {"shortest_A": 2.72, "within_3.32_A": {"per_nm2": 6.7, "mean_A": 2.89}}}, "atoms_at_the_interface": {"lower CuAl2": {"Al": {"atoms": 11}, "Cu": {"atoms": 1}}, "W2N": {"W": {"atoms": 12}, "N": {"atoms": 6}}}}, "W2N | upper CuAl2": {"spacing_of_the_two_first_layers_A": 1.94, "their_ranges_of_heights_A": [0.56, 0.22], "pairs_of_the_two_materials": {"N-Al": {"shortest_A": 2.05, "within_2.3_A": {"per_nm2": 3.8, "mean_A": 2.15}}, "N-Cu": {"shortest_A": 3.48}, "W-Al": {"shortest_A": 2.67, "within_3.19_A": {"per_nm2": 39.2, "mean_A": 2.84}}, "W-Cu": {"shortest_A": 2.8, "within_3.32_A": {"per_nm2": 1.9, "mean_A": 2.85}}}, "atoms_at_the_interface": {"W2N": {"W": {"atoms": 12}, "N": {"atoms": 6}}, "upper CuAl2": {"Al": {"atoms": 10}}}}, "the leads' deeper relaxed planes": {"lower CuAl2": {"Al": {"atoms": 20}, "Cu": {"atoms": 10}}, "upper CuAl2": {"Al": {"atoms": 20}, "Cu": {"atoms": 10}}}}, "notes": ["The given form has 15 atoms added to the lower CuAl2's perfect face and 12 atoms added to the upper CuAl2's perfect face. That takes diffusion, so a real interface needn't reach it. ", "The lower CuAl2 is Al-terminated as cut and when bare, but here its first layer is 11 Al + 1 Cu.", "In r²SCAN, PBEsol and LAK: a crystal's potential in the slab strays from its bulk's by over 0.15 eV somewhere, so the slab may be too short.", "The first layer of a lead with added atoms, whose spacing is given, ends at the widest gap in height that begins within 1 Å of its outermost atom."], "structure": {"about": "The relaxed slab. Its first 35 atoms and its next 35 are perfect crystal, which the lower and the upper lead continue.", "cell_A": [[8.43, 0.0, 0.0], [-4.0688, 12.4122, 0.0], [0.0, 0.0, 45.0]], "atoms_A": [["Al", 2.961, 11.429, 10.694], ["Al", 7.088, 3.982, 10.694], ["Al", -1.283, 8.947, 10.694], ["Al", 2.844, 1.499, 10.694], ["Al", 2.902, 6.464, 10.694], ["Al", 0.195, 11.486, 9.339], ["Al", 4.322, 4.039, 9.339], ["Al", 4.381, 9.003, 9.339], ["Al", 0.078, 1.556, 9.339], ["Al", 0.137, 6.521, 9.339], ["Al", 5.61, 1.443, 9.339], ["Al", 5.668, 6.408, 9.339], ["Al", -2.703, 11.372, 9.339], ["Al", 1.424, 3.925, 9.339], ["Al", 1.483, 8.89, 9.339], ["Al", 2.844, 1.499, 7.984], ["Al", 2.902, 6.464, 7.984], ["Al", 2.961, 11.429, 7.984], ["Al", 7.088, 3.982, 7.984], ["Al", -1.283, 8.947, 7.984], ["Cu", -1.254, 11.429, 7.246], ["Cu", 2.873, 3.982, 7.246], ["Cu", 2.932, 8.947, 7.246], ["Cu", 7.059, 1.499, 7.246], ["Cu", -1.313, 6.464, 7.246], ["Cu", 0.839, 10.188, 7.239], ["Cu", 4.966, 2.741, 7.239], ["Cu", 5.025, 7.706, 7.239], ["Cu", 0.722, 0.258, 7.239], ["Cu", 0.78, 5.223, 7.239], ["Al", 4.937, 0.258, 6.5], ["Al", 4.995, 5.223, 6.5], ["Al", 5.054, 10.188, 6.5], ["Al", 0.751, 2.741, 6.5], ["Al", 0.81, 7.706, 6.5], ["Al", 2.955, 6.992, 35.332], ["Al", 2.896, 2.027, 35.332], ["Al", -1.231, 9.474, 35.332], ["Al", -1.29, 4.509, 35.332], ["Al", 3.013, 11.957, 35.332], ["Al", 0.189, 7.049, 36.686], ["Al", 0.13, 2.084, 36.686], ["Al", 4.433, 9.531, 36.686], ["Al", 4.374, 4.566, 36.686], ["Al", 0.247, 12.013, 36.686], ["Al", 1.535, 9.418, 36.686], ["Al", 1.476, 4.453, 36.686], ["Al", -2.651, 11.9, 36.686], ["Al", 5.721, 6.935, 36.686], ["Al", 5.662, 1.97, 36.686], ["Al", -1.231, 9.474, 38.041], ["Al", -1.29, 4.509, 38.041], ["Al", 3.013, 11.957, 38.041], ["Al", 2.955, 6.992, 38.041], ["Al", 2.896, 2.027, 38.041], ["Cu", -1.202, 11.957, 38.78], ["Cu", -1.26, 6.992, 38.78], ["Cu", 7.111, 2.027, 38.78], ["Cu", 2.984, 9.474, 38.78], ["Cu", 2.925, 4.509, 38.78], ["Cu", 0.891, 10.716, 38.787], ["Cu", 0.832, 5.751, 38.787], ["Cu", 0.774, 0.786, 38.787], ["Cu", 5.077, 8.233, 38.787], ["Cu", 5.018, 3.268, 38.787], ["Al", 0.862, 8.233, 39.526], ["Al", 0.803, 3.268, 39.526], ["Al", -3.324, 10.716, 39.526], ["Al", 5.047, 5.751, 39.526], ["Al", 4.989, 0.786, 39.526], ["W", 0.76, 5.472, 20.005], ["W", 5.046, 5.449, 19.861], ["W", 0.731, 1.372, 19.923], ["W", 4.957, 1.275, 19.822], ["W", 5.034, 9.568, 19.854], ["W", 0.856, 9.492, 20.026], ["N", -1.344, 5.408, 20.362], ["N", 2.94, 5.452, 20.282], ["N", 7.036, 1.343, 20.329], ["N", 2.866, 1.3, 20.311], ["N", 2.979, 9.565, 20.321], ["N", -1.303, 9.558, 20.33], ["W", -1.299, 7.475, 20.148], ["W", 2.906, 7.49, 20.032], ["W", 7.093, 3.393, 19.965], ["W", 2.874, 3.384, 20.146], ["W", 2.975, 11.657, 20.111], ["W", -1.25, 11.66, 20.113], ["W", 0.795, 7.499, 21.969], ["W", 5.047, 7.505, 21.898], ["W", 0.785, 3.374, 21.892], ["W", 4.943, 3.366, 21.833], ["W", -3.384, 11.657, 21.841], ["W", 0.891, 11.655, 21.854], ["N", 5.048, 9.591, 22.1], ["N", 0.825, 9.596, 22.206], ["N", 5.007, 5.426, 22.114], ["N", 0.774, 5.425, 22.21], ["N", 4.953, 1.307, 22.086], ["N", 0.728, 1.306, 22.151], ["W", -1.272, 9.565, 22.36], ["W", 2.931, 9.594, 22.349], ["W", -1.32, 5.442, 22.398], ["W", 2.888, 5.435, 22.34], ["W", 7.059, 1.321, 22.374], ["W", 2.839, 1.323, 22.358], ["W", -1.298, 7.525, 23.998], ["W", 2.92, 7.513, 23.953], ["W", 7.089, 3.38, 24.221], ["W", 2.875, 3.389, 23.998], ["W", 2.977, 11.663, 24.09], ["W", -1.26, 11.64, 24.166], ["N", 5.024, 7.501, 24.155], ["N", 0.813, 7.498, 24.173], ["N", 4.982, 3.372, 24.041], ["N", 0.77, 3.379, 24.079], ["N", 0.86, 11.639, 24.028], ["N", -3.358, 11.656, 24.011], ["W", 5.052, 9.567, 24.326], ["W", 0.804, 9.572, 24.399], ["W", 4.999, 5.437, 24.337], ["W", 0.772, 5.436, 24.433], ["W", 4.966, 1.311, 24.3], ["W", 0.708, 1.318, 24.368], ["W", -1.314, 9.558, 26.134], ["W", 2.949, 9.576, 26.173], ["W", -1.394, 5.468, 26.538], ["W", 2.913, 5.438, 26.161], ["W", 7.014, 1.273, 26.282], ["W", 2.872, 1.329, 26.113], ["N", 2.961, 11.647, 26.157], ["N", -1.257, 11.634, 26.288], ["N", 2.893, 7.507, 25.982], ["N", -1.296, 7.485, 26.048], ["N", 2.85, 3.366, 26.054], ["N", 7.064, 3.377, 26.387], ["W", -3.288, 11.635, 26.177], ["W", 0.77, 11.691, 26.177], ["W", 5.007, 7.488, 26.342], ["W", 0.8, 7.508, 26.388], ["W", 5.048, 3.377, 26.174], ["W", 0.649, 3.366, 26.243], ["Cu", 3.011, 11.987, 30.583], ["Cu", 2.948, 9.508, 30.036], ["Cu", 2.925, 4.534, 30.304], ["Cu", -1.231, 7.001, 30.614], ["Cu", 0.858, 10.786, 30.369], ["Cu", 0.741, 3.287, 29.152], ["Cu", 0.751, 0.854, 30.482], ["Cu", 5.065, 8.181, 30.25], ["Al", 5.0, 0.883, 31.078], ["Al", 0.807, 8.37, 31.445], ["Al", 0.8, 3.246, 31.534], ["Al", -3.343, 10.639, 31.039], ["Al", 5.066, 5.705, 31.062], ["Al", 7.78, 0.827, 32.543], ["Al", 3.689, 8.277, 32.482], ["Al", 3.657, 3.279, 32.444], ["Al", -0.567, 10.731, 32.455], ["Al", -0.688, 5.604, 32.578], ["Al", 2.285, 10.696, 32.511], ["Al", 2.256, 5.743, 32.556], ["Al", 2.231, 0.845, 32.5], ["Al", -1.932, 8.349, 32.514], ["Al", 6.386, 3.244, 32.42], ["Al", -3.298, 10.678, 33.787], ["Al", 5.062, 5.715, 33.792], ["Al", 4.979, 0.822, 33.808], ["Al", 0.854, 8.255, 34.043], ["Al", 0.803, 3.26, 34.11], ["Cu", 0.769, 0.746, 34.602], ["Cu", 5.075, 8.202, 34.579], ["Cu", 5.012, 3.263, 34.581], ["Cu", 0.897, 10.764, 34.596], ["Cu", 0.833, 5.767, 34.618], ["Cu", 7.089, 2.005, 34.618], ["Cu", 3.002, 9.491, 34.594], ["Cu", 2.945, 4.525, 34.609], ["Cu", -1.201, 11.968, 34.575], ["Cu", -1.277, 6.977, 34.628], ["Cu", 5.102, 3.285, 29.998], ["Al", 4.762, 1.267, 28.159], ["Al", 0.771, 9.755, 28.049], ["Al", 7.108, 1.852, 29.457], ["Al", 4.755, 5.416, 28.195], ["Cu", 0.742, 5.573, 30.557], ["Al", 2.977, 3.337, 28.104], ["Al", -1.248, 11.993, 29.883], ["Cu", 0.81, 7.665, 29.181], ["Al", 3.063, 7.65, 28.206], ["Al", 2.919, 11.58, 28.228], ["Cu", 2.859, 7.017, 30.558], ["Al", 5.066, 9.639, 28.144], ["Al", 0.957, 1.128, 28.043], ["Cu", -1.224, 9.491, 29.91], ["Al", -1.496, 7.546, 28.265], ["Al", -1.317, 4.762, 29.323], ["Al", 7.082, 3.912, 16.216], ["Cu", 2.886, 1.48, 15.55], ["Cu", 2.848, 3.944, 15.974], ["Cu", 2.97, 9.013, 15.627], ["Cu", 7.056, 1.504, 15.568], ["Cu", -1.311, 6.39, 15.599], ["Cu", 4.981, 2.923, 15.55], ["Cu", 5.093, 9.795, 16.929], ["Cu", 0.721, 0.143, 15.716], ["Cu", 0.781, 5.211, 16.026], ["Al", 4.972, 0.317, 14.623], ["Al", 4.967, 5.246, 14.549], ["Al", 4.999, 10.187, 14.535], ["Al", 0.798, 2.718, 15.023], ["Al", 0.936, 7.62, 15.003], ["Al", 2.109, 0.234, 13.541], ["Al", 2.13, 5.175, 13.643], ["Al", 2.251, 10.252, 13.529], ["Al", 6.428, 2.813, 13.49], ["Al", -1.961, 7.69, 13.463], ["Al", 3.524, 2.769, 13.525], ["Al", 3.55, 7.675, 13.526], ["Al", 7.706, 0.209, 13.516], ["Al", -0.623, 5.161, 13.555], ["Al", -0.574, 10.205, 13.529], ["Al", 0.727, 2.782, 12.277], ["Al", 0.801, 7.695, 12.278], ["Al", 4.965, 0.24, 12.023], ["Al", 5.007, 5.214, 11.968], ["Al", 5.043, 10.2, 11.96], ["Cu", 0.729, 0.307, 11.447], ["Cu", 0.791, 5.24, 11.471], ["Cu", 0.833, 10.155, 11.442], ["Cu", 4.953, 2.721, 11.419], ["Cu", 5.015, 7.702, 11.42], ["Cu", -1.249, 11.443, 11.442], ["Cu", 2.852, 3.972, 11.451], ["Cu", 2.908, 8.917, 11.428], ["Cu", 7.075, 1.523, 11.404], ["Cu", -1.289, 6.478, 11.407], ["Cu", 0.828, 10.248, 15.711], ["Al", 0.874, 11.432, 18.284], ["Al", 4.878, 3.311, 18.144], ["Al", -1.198, 11.53, 16.174], ["Al", 0.702, 7.442, 18.06], ["Cu", 5.039, 7.669, 15.571], ["Al", 2.84, 9.484, 18.094], ["Al", 7.173, 1.345, 18.041], ["Cu", 5.053, 5.388, 16.938], ["Al", 2.931, 11.487, 16.177], ["Al", -1.183, 9.633, 18.259], ["Al", 2.794, 5.471, 18.06], ["Al", 2.709, 1.368, 18.048], ["Cu", 4.928, 0.984, 16.987], ["Cu", 2.959, 6.421, 15.713], ["Al", 0.8, 3.524, 18.113], ["Al", -3.347, 11.785, 18.261], ["Cu", -1.064, 5.579, 17.986], ["Al", 5.143, 7.517, 18.12], ["Al", -1.259, 8.844, 15.775], ["Al", 1.047, 5.466, 28.083], ["Cu", 2.886, 2.057, 30.307]]}, "run_times": ["r²SCAN relaxation of a bulk crystal, in our DFT code, 3 runs (6 atoms): 13 to 16 s each on 16 vCPUs (AMD EPYC).", "r²SCAN relaxation of the bulk crystals on their common plane lattice, in our DFT code (6 atoms): 140 s on 16 vCPUs (Intel Xeon).", "search for the stack's forms with the learned potentials PET-MAD-XS and PET-MAD, 8 runs (232 to 262 atoms): 1,588 to 5,473 s each on 16 vCPUs (AMD EPYC, Intel Xeon).", "r²SCAN relaxation of the stack, in our DFT code, 29 runs (238 to 268 atoms): 47 to 229 s each on one H100.", "r²SCAN single point of a strained bulk crystal, in our DFT code, 2 runs (6 atoms): 95 to 173 s each on 16 vCPUs (AMD EPYC, Intel Xeon).", "search at one count of a lead's atoms with the learned potentials PET-MAD-XS and PET-MAD, 7 runs (241 to 268 atoms): 1,504 to 2,762 s each on 16 vCPUs (AMD EPYC, Intel Xeon).", "r²SCAN single point, in our DFT code, 4 runs (164 to 259 atoms): 93 to 147 s each on one H100.", "r²SCAN relaxation of one of the parted halves, in our DFT code, 4 runs (80 to 167 atoms): 11 to 33 s each on one H100.", "r²SCAN single point, in our DFT code, 2 runs (80 atoms): 748 to 917 s each on 16 vCPUs (AMD EPYC).", "PBEsol relaxation of a bulk crystal, in our DFT code, 2 runs (6 atoms): 12 to 13 s each on 16 vCPUs (AMD EPYC).", "PBEsol single point, in our DFT code, 2 runs (80 atoms): 356 to 407 s each on 16 vCPUs (AMD EPYC).", "RPBE relaxation of a bulk crystal, in our DFT code, 2 runs (6 atoms): 21 s each on 16 vCPUs (AMD EPYC).", "RPBE single point, in our DFT code, 2 runs (80 atoms): 256 to 333 s each on 16 vCPUs (AMD EPYC).", "PBEsol single point, in our DFT code, 4 runs (164 to 259 atoms): 50 to 72 s each on one H100.", "RPBE single point, in our DFT code, 4 runs (164 to 259 atoms): 48 to 69 s each on one H100.", "PBEsol single point of a strained bulk crystal, in our DFT code, 2 runs (6 atoms): 64 to 83 s each on 16 vCPUs (AMD EPYC, AMD EPYC 9755).", "RPBE single point of a strained bulk crystal, in our DFT code, 2 runs (6 atoms): 32 to 119 s each on 16 vCPUs (AMD EPYC, Intel Xeon).", "r²SCAN transmission in our DFT code, 2 runs (388 to 409 atoms): 184 to 203 s each on one H100.", "PBEsol transmission in our DFT code, 2 runs (388 to 409 atoms): 179 to 193 s each on one H100.", "LAK transmission in our DFT code, 2 runs (388 to 409 atoms): 225 to 263 s each on one H100."]}